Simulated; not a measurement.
{"formula": "Ta6MnAl6", "space_group": "R-3m", "property": "Bader charges", "method": {"name": "r²SCAN, with Bader's analysis of the density", "program": "our DFT code", "known_error": "In our tests on over 100 crystals, our DFT code's and VASP's mean charges of an element differed by 0.01 e in the median, and by about 0.3 e at most, in perchlorates, where our DFT code's match a calculation with all the electrons."}, "notes": ["Sites are numbered by element in the order of the structure's list, and are given only where an element's atoms differ by 0.05 e or more.", "A Bader charge is not an oxidation state: in a salt it's usually smaller, and in an alloy it also counts how the atoms share the space.", "Our own script averages the atoms' charges, and gives any maximum of the density on a bond between two like atoms of a non-metal or metalloid to those atoms.", "Electrons between the atoms, as in an electride, count as an atom's unless the density has a maximum there.", "The values leave out spin–orbit coupling.", "The remaining notes are on the crystal's structure and ground state.", "r²SCAN can give a metal moments that are too large, or that the real one lacks, and can choose the wrong order."], "caution": "The crystal's structure or ground state is in some doubt; see the notes after the results.", "values": {"mean_charges_e": {"Ta": 0.18, "Mn": -2.39, "Al": 0.22}, "charges_of_unlike_sites_e": {"Ta1": 0.28, "Ta2": 0.35, "Ta3": -0.09}, "mean_basin_volumes_Å3": {"Ta": 18.3, "Mn": 22.2, "Al": 12.4}}, "structure": {"cell": {"a": 5.113, "c": 27.407}, "sites": [["Ta", "6c", 0, 0, 0.1674], ["Ta", "6c", 0, 0, 0.3517], ["Ta", "6c", 0, 0, 0.4546], ["Mn", "3a", 0, 0, 0], ["Al", "18h", 0.1659, 0.8341, 0.7423]], "relaxed_in": "r²SCAN", "starting_structure": "a calculated one, made by putting other elements into a structure from the Materials Project or the Crystallography Open Database and relaxing it with the learned potential PET-OMat"}, "ground_state": {"method": "r²SCAN", "program": "our DFT code", "energy_above_hull_meV_per_atom": 8, "magnetic_order": "antiferromagnetic"}, "notes_on_the_results": {"notes": ["The remaining notes are on the crystal's structure and ground state.", "A non-collinear magnetic order, of which none was calculated, is likely to be lower.", "In its magnetic order, a distortion shifts atoms by up to 0.01 Å, which is averaged out in the structure that is given."]}, "run_times": {"this_property": ["Our DFT code, r²SCAN single point with Bader charges (26 atoms, 240 k-points, spin-polarised): 1.9 min on 16 vCPUs (AMD EPYC)."]}}